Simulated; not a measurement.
{"formula": "YAuSnTe3", "space_group": "P2_1/m", "property": "refractive index and optical absorption", "method": {"name": "r²SCAN+rVV10 by independent particles, moved to HSE06's gap, without excitons, local fields, phonons or spin–orbit coupling", "program": "dft", "known_error": "In our tests on 54 crystals with direct gaps over 1.2 eV, it missed the refractive index measured below the gap by 3% on average, while Abbe numbers were about a quarter too high, and absorption near the edge was often only half the measured."}, "notes": ["If p, d or f levels of Au and Te form a band edge, spin–orbit coupling mixes them, which can brighten a weak or forbidden transition, though not one that parity forbids, and can shrink the spread between polarisations.", "Coordinates of k are in the reciprocal axes of the conventional cell.", "The remaining notes are on the crystal's structure and ground state.", "Without spin–orbit coupling, a narrow gap in r²SCAN+rVV10 of a compound of Sb, Te, Hg or Tl can be too wide as well as too narrow."], "caution": "Some of these results are doubtful; see the notes after them.", "values": {"refractive_index_at_long_wavelengths": 3.78, "electronic_permittivity": 14.3, "refractive_index_at_589_nm": 5.24, "refractive_index_at_589_nm_by_polarisation": {"at 32° from a": 4.6, "at 17° from c": 5.4, "along b": 5.69}, "birefringence_at_long_wavelengths": 0.486, "birefringence_at_589_nm": 1.091, "abbe_number": null, "onset_of_direct_absorption_at_1_per_μm_eV": 1.38, "onset_above_band_gap_eV": 0.4, "onset_of_direct_absorption_at_10_per_μm_eV": 1.9, "direct_absorption_at_589_nm_per_μm": 29, "efficiency_of_an_ideal_solar_cell_0.5_μm_thick_by_direct_absorption_percent": 20.5}, "structure": {"cell": {"a": 8.515, "b": 4.255, "c": 10.129, "beta": 104.88}, "sites": [["Y", "2e", 0.1879, 0.25, 0.1777], ["Au", "2e", 0.5863, 0.25, 0.592], ["Sn", "2e", 0.7187, 0.25, 0.2726], ["Te", "2e", 0.0806, 0.25, 0.8577], ["Te", "2e", 0.2238, 0.25, 0.4838], ["Te", "2e", 0.567, 0.25, 0.8578]], "relaxed_in": "r²SCAN+rVV10", "starting_structure": "a calculated one from the Alexandria database"}, "ground_state": {"method": "r²SCAN+rVV10", "program": "dft", "energy_above_hull_meV_per_atom": 74, "magnetic_order": "none"}, "notes_on_the_results": {"notes": ["Every transition is moved up by 0.32 eV, which makes the least direct gap 1.36 eV, as in HSE06. The band gap in HSE06 is 0.98 eV, and without phonons nothing is absorbed between the two.", "The transition across r²SCAN+rVV10's least direct gap, at a point near k = (0.06, 0, 0.28), is weak: its Kane energy 2|p|²/m is 0.62 eV, as a mean over polarisations. The first transition at that point whose mean Kane energy is 1 eV or more lies 1.21 eV higher.", "Some polarisation reaches 1 per μm at 1.36 eV, and at 1.47 eV all of them do, a spread of 0.11 eV. The first polarisation lies along b and the last at 41° from c, 90° apart.", "Up to 8 eV, the mean ε₂, smoothed by 0.1 eV, has a peak of 21 at 2.6 eV.", "Light of 589 nm lies above the direct gap, so the index there is the real part of a complex one, which we haven't tested and which can change fast with the wavelength. The mean index doesn't rise from 656 nm to 486, where it is 5.18 and 4.62, so it has no Abbe number.", "Sunlight (AM1.5G) offers 49.2 mA/cm² above the band gap of 0.98 eV, of which a film 500 nm thick on a mirror, with no reflection at its front, absorbs 32.6 by direct transitions. With only the radiative loss of a perfect absorber with that gap, a film's efficiency would be 20.5%. With so indirect a gap a real film also absorbs with a phonon's help, as silicon does, and could be far more efficient.", "Spin–orbit coupling, which is left out, narrows the least direct gap by 0.10 eV, and may move the onsets by as much.", "The onsets share the error of HSE06's gap. In our tests on 27 semiconductors to which it gave under 1 eV, HSE06 missed the measured gap by 0.2 eV on average."]}, "run_times": {"this_property": ["HSE06 single point with band energies (12 atoms, 48 k-points, bands at 8 k-points): 38 s on 16 vCPUs (AMD EPYC).", "r²SCAN+rVV10 single point with independent-particle optics (12 atoms, 96 k-points, 48-point k-mesh for the optics, 165 bands, k·p interpolation between the k-points): 42 s on 16 vCPUs (Intel Xeon).", "r²SCAN+rVV10 single point with independent-particle optics (12 atoms, 96 k-points, 1 k-point for the optics, 30 empty bands): 18 s on 16 vCPUs (AMD EPYC).", "Together these used 26 vCPU-minutes."]}}